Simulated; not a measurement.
{"formula": "SrCaZn", "space_group": "P4/nmm", "property": "orbital make-up of the electronic states", "method": {"name": "r²SCAN, with Löwdin's projections of the states", "program": "our DFT code", "known_error": "In our tests on 61 crystals, our DFT code and VASP agreed within 0.05 eV on a centre and 1 point on a share nine times in ten, but another choice of orbitals often changes a share by 10 to 60% of itself, and typically moves a centre by 0.1 eV, or by 0.3 for an early metal's d and 0.7 for a metal's p."}, "notes": ["Our DFT code projects the states on free atoms' orbitals, made orthogonal by Löwdin's method, and our own script averages over energy, so counts and shares are approximate.", "A shell's centre is the mean energy of the middle 80% of its filled states, over all its element's atoms, and its marks are the means around their 10% and 90% points. Its count includes its share of the bonds, so a formally empty shell has one too.", "In our tests against measurement (in arXiv:1505.05245 and arXiv:2007.11150), r²SCAN put the d states of Zn and Cd 1.6 to 3.2 eV too high.", "Energies are from the Fermi level, and states are counted down to −17 eV. A shell may have gaps between its marks, so its centre is a mean and needn't be a level. Weight in a distant band can pull a mark far out, and the centre too.", "Densities of states are of both spins, and are converged to about 5%, except beside narrow peaks and in dips. Those at the Fermi level are averaged over about 0.1 eV, so beside a steep edge they take in its tail.", "The rest of the states lies in shells that aren't named, such as most elements' outer s, or in no orbital, as between the atoms. Most metals' empty p shells aren't projected on, so their neighbours' counts and shares take in part of that weight.", "The empty d shells of Sr and Ca are projected on for the shares, and not for the counts.", "The d shells of Sr and Ca are wide enough to take in part of the neighbours' states, so their weight at the Fermi level can be too high."], "values": {"filled_shells": {"Zn 3d": {"electrons_per_atom": 10.0, "centre_eV": -7.16, "lower_mark_eV": -7.2, "upper_mark_eV": -7.1}}, "states_at_the_fermi_level_per_eV_per_atom": 0.59, "mean_states_per_eV_per_atom_in_ranges_from_the_fermi_level": {"−1.5 to 0 eV": 0.64, "−0.3 to 0 eV": null, "0 to 0.3 eV": 0.82, "0 to 1.5 eV": 0.86}, "shares_at_the_fermi_level_percent": {"Ca 3d": 35, "Sr 4d": 33, "the rest": 31}, "states_at_the_fermi_level_per_eV_per_atom_of_its_element": {"Sr 4d": 0.58, "Ca 3d": 0.62, "Zn 3d": 0.005}}, "structure": {"origin_choice": 2, "cell": {"a": 3.845, "c": 13.7}, "sites": [["Sr", "2c", 0.25, 0.25, 0.1299], ["Ca", "2c", 0.25, 0.25, 0.3933], ["Zn", "2c", 0.25, 0.25, 0.7262]], "relaxed_in": "r²SCAN", "starting_structure": "a calculated one from the Open Quantum Materials Database"}, "ground_state": {"method": "r²SCAN", "program": "our DFT code", "energy_above_hull_meV_per_atom": null, "magnetic_order": "antiferromagnetic"}, "notes_on_the_results": {"notes": ["No value is given for the mean density of states from −0.3 to 0 eV, since the k-mesh may be too coarse for it.", "Within 1.5 eV of the Fermi level the density of states, per eV and atom and averaged over about 0.1 eV, is highest (1.29) at the upper end of that range. Within 1.5 eV of the Fermi level it is lowest (0.36) at −1.20 eV.", "The remaining notes are on the crystal's structure and ground state.", "The spin density's absolute value adds up to 0.43 μB per formula unit, and the moments within atomic spheres, without their signs, to 0.04. Before it's relaxed, this state lies 2.7 meV per atom below the one without spin, and 2.6 on a finer k-mesh. DFT often gives a metal weak moments that the real one lacks, so this one's may not be real.", "The energy above the hull has no value, since the competing phases weren't searched for spins that no one atom holds, which could lower them too."]}, "run_times": {"this_property": ["Our DFT code, r²SCAN single point with density of states, 2 runs (6 atoms, 243 k-points, 1,445-point k-mesh for the density of states, spin-polarised): 4.6 to 4.8 min each on 4 vCPUs (Intel Xeon).", "Our DFT code, r²SCAN single point with density of states, 2 runs (6 atoms, 243 k-points, 1,445-point k-mesh for the density of states, spin-polarised): 73 s each on 16 vCPUs (Intel Xeon).", "Together these used 77 vCPU-minutes.", "Of these, the runs added for the analysis of the shells (methods run: r²SCAN) used 38 vCPU-minutes.", "Of these, the runs added for the analysis of the Fermi level (methods run: r²SCAN) used 39 vCPU-minutes.", "A calculation may also rest on runs that weren't added for it."]}}